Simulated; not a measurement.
{"formula": "Ca3WN3", "space_group": "Cmcm", "property": "magnetic moments under pressure", "method": {"name": "r²SCAN, from cells of slightly less and more volume with the shape and atoms relaxed, at 0 K", "program": "dft", "known_error": "In our tests of r²SCAN on three strongly magnetic metals, the net moment's fall with pressure was within 12% of the measured one in two of them, but three times too small in YFe₂, and in 29 crystals whose d ln m/d ln V was 1 or more, another meta-GGA found no magnetic order in half, and typically differed by a factor of two in the rest."}, "notes": ["The values leave out spin–orbit coupling."], "caution": "The crystal's structure or ground state is in some doubt; see the notes after the results.", "structure": {"cell": {"a": 8.582, "b": 10.424, "c": 5.167}, "sites": [["Ca", "4c", 0, 0.11, 0.25], ["Ca", "8g", 0.2132, 0.3873, 0.25], ["W", "4c", 0, 0.694, 0.25], ["N", "4c", 0, 0.8741, 0.25], ["N", "8g", 0.2011, 0.6209, 0.25]], "relaxed_in": "r²SCAN", "starting_structure": "a guess, made by putting other elements into another crystal's structure, and relaxing or resizing it with learned potentials"}, "values": {"log_moment_slope_with_log_volume": -0.31, "hydrostatic_bulk_modulus_GPa": 85.4}, "ground_state": {"method": "r²SCAN", "program": "dft", "energy_above_hull_meV_per_atom": 22, "magnetic_order": "ferromagnetic", "kind_of_order_is_decided_in_this_method": false}, "notes_on_the_results": {"notes": ["With 2% less and more volume (steps of 0.02 in ln V), and the shape and atoms relaxed, in the same magnetic order, the pressure changes by +1.74 and −1.67 GPa, which is a bulk modulus of 85.4 GPa. Each 1% of volume changes a by 0.17%, b by 0.45% and c by 0.39%.", "The integral of the spin density's size, which is 0.08 μB per atom, changes by +0.67% when squeezed and by −0.56% when stretched, so d ln m/d ln V is −0.31. The net moment changes by +0.007 and −0.006 μB per formula unit.", "The remaining notes are on the crystal's structure and ground state.", "Learned potentials relaxed some other structures of this formula and put them higher, and DFT didn't calculate them, so one may still be lower.", "The magnetic order is undecided, since a rougher run with opposed spins, which are slight within the atomic spheres, ended near or below parallel spins and wasn't followed up. DFT often gives a metal weak moments that the real one lacks, so this one's may not be real."]}, "run_times": {"this_property": ["r²SCAN relaxation in a fixed cell, 8 runs (14 atoms, 360 k-points, spin-polarised): from 31 s (2 steps) to 50 s (6 steps) on 16 vCPUs, summing to 5.0 min."]}}